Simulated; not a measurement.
{"material": "Pm-3m HoTl(100) on Fm-3m ZrN(100)", "family": "joints between two conductors", "design": {"substrate": "ZrN", "film": "HoTl", "fit": 1}, "method": "One abrupt interface between two stoichiometric slabs in vacuum, at 0 K, with the film strained to the substrate. Indices are on the axes of each space group's standard setting. Each crystal was relaxed beforehand in r²SCAN+rVV10 in VASP. The learned potential PET-MAD ranked its faces and endings, and with D3 chose the arrangement, and but for magnetic metals and some other magnets set the film's thinning and inner displacements and each slab's far face, which DFT holds as they are. r²SCAN+rVV10 in our DFT code (PAW, 480 eV, dipole correction) relaxed up to 6 Å on each side of the interface, and the same atoms of each slab alone, for up to three pairs of endings. The values are those of the pair with the highest work of separation less the cost of its two cuts, which is the potential's less what the bare slabs gain in DFT.", "check_against_measurements": {"summary": "The works were compared with published values for 30 pairs. The 6 pairs of solid elements, whose values rest on estimated surface energies, were 0.27 J/m² off (root mean square), but the 24 of a metal on a carbide, nitride or boride, mostly measured as liquid drops and then raised by 28% (the median by which the solid metals' calculated surface energies exceed their liquids' measured surface tensions), were 1.3 J/m² too high on average, and their differences hardly beat predicting none (1.15 against 1.26 J/m²). The work functions of 41 faces, nearly all of elements, were 0.31 eV off, and 0.11 eV too low on average. Works between other compounds, and the distance, are unchecked. About a fifth of the library was added after this comparison: most of its magnets, ordered alloys and semimetals, every crystal of over 24 atoms, and those with Pr, Nd or a noble gas.", "properties": {"work of separation": {"bar": "missed, with an error in a change of 1.18 J/m², against a bar of 0.45 and 1.44 for predicting no change", "least_change_taken_as_resolved": "1.45 J/m²"}, "contact potential": {"bar": "missed, with an error in a change of 0.41 eV, against a bar of 0.30 and 0.82 for predicting no change", "least_change_taken_as_resolved": "0.45 eV"}}}, "known_limit": "Where our DFT code holds a lanthanide's 4f shell in the core, it uses pslibrary's PAW files with an added f projector. That projector was set by agreement with VASP, so a repeat in VASP isn't wholly independent.", "warnings": ["The 4f electrons of Ho are held in the core, as for a trivalent atom, by pslibrary's PAW files with an added f projector that was set by agreement with VASP.", "Nothing tests how far the two crystals would react in time, or whether this interface could be grown. Other faces, endings or oxygen contents can give very different values."], "substrate": {"formula": "ZrN", "space_group": "Fm-3m", "lattice_lengths_A": [4.58, 4.58, 4.58], "face": "(100)", "cells_in_the_ending": 1, "outer_planes_before_relaxing": "ZrN, ZrN at 2.3 Å", "on_the_relaxed_bare_face": "each element's outermost atom lies at a depth of 0.0 Å for N and 0.1 Å for Zr", "bare_work_function_eV": 2.12}, "film": {"formula": "HoTl", "space_group": "Pm-3m", "lattice_lengths_A": [3.731, 3.731, 3.731], "face": "(100)", "cells_in_the_ending": 1, "outer_planes_before_relaxing": "Ho, Tl at 1.9 Å", "on_the_relaxed_bare_face": "each element's outermost atom lies at a depth of 0.0 Å for Ho and 2.1 Å for Tl", "note": "The lattice lengths are the unstrained crystal's, and the bare levels the strained film's.", "bare_work_function_eV": 3.4}, "fit": "4 cells of HoTl(100) on 5 of ZrN(100), with [001] along [01-3], in 52.4 Å² and 92 atoms; the film is strained by −2.9% and −2.9% in the plane and +6.4% along its normal", "values": {"work_of_separation_J_per_m2": 2.4, "shortest_distance_across_A": 2.49, "contact_potential_eV": 1.28}, "standard_errors": {}, "definitions": {"work_of_separation_J_per_m2": "The energy to part the interface into two relaxed slabs, with the film still strained.", "shortest_distance_across_A": "The shortest distance between an atom of the substrate and one of the film.", "contact_potential_eV": "The film's work function less the substrate's, on the bare faces that join."}, "search": ["the learned potential PET-MAD, with D3's dispersion, relaxed 32 placings of 2 pairs of endings, and has a work of separation of 2.21 J/m² for this one", "ZrN ends, before relaxing and in one cell of its face, in ZrN, ZrN at 2.3 Å", "HoTl ends, before relaxing and in one cell of its face, in Ho, Tl at 1.9 Å", "the potential has no spin, and was given Y in place of Ho"], "other_endings": ["in the same DFT with HoTl ending in Tl, Ho at 1.9 Å, which ranks 1.14 J/m² behind: contact potential +1.86 eV and work of separation 1.25 J/m², with a bare work function of 3.99 eV for HoTl and Tl–N nearest across (its joined cell's furthest atom, of Ho, moved 0.35 Å)"], "bonding": "shortest distance across 2.49 Å (Ho–N, the film's atom first); contacts within 1.17 times their covalent radii and 0.7 Å of both atoms' shortest: Ho–N 7.6 per nm² at 2.49 Å", "structure": {"cell_A": [[3.239, 6.477, 0.0], [-6.477, 3.239, 0.0], [0.0, 0.0, 43.2]], "symbols": "Zr N Zr N Zr N Zr N Zr N Zr N Zr N Zr N Zr N Zr N Zr N Zr N Zr N Zr N Zr N Zr N Zr N Zr N Zr N Zr N Zr N Zr N Zr N Zr N Zr N Zr N Zr N Zr N Zr N Zr N Tl Ho Tl Ho Tl Ho Tl Ho Tl Ho Tl Ho Tl Ho Tl Ho Tl Ho Tl Ho Tl Ho Tl Ho Tl Ho Tl Ho Tl Ho Tl Ho", "substrate_atoms": 60, "positions_from_the_learned_potential_A": [[-1.62, 4.86, 7.64], [-3.23, 6.48, 7.44], [-3.24, 3.24, 9.83], [-1.62, 4.86, 9.8], [-1.62, 4.86, 12.1], [-0.0, 3.24, 12.1], [-3.24, 3.24, 14.4], [-1.62, 4.86, 14.4], [-1.61, 4.86, 16.7], [-3.24, 3.25, 16.69], [-3.25, 3.26, 18.91], [-1.59, 4.9, 19.03], [-1.62, 8.1, 7.64], [-6.47, 3.24, 7.44], [-3.24, 6.48, 9.83], [-1.62, 8.1, 9.8], [-1.62, 8.1, 12.1], [-0.0, 6.48, 12.1], [-3.24, 6.48, 14.4], [-1.62, 8.1, 14.4], [-1.62, 8.1, 16.66], [-3.24, 6.47, 16.69], [-3.23, 6.46, 18.92], [-1.62, 8.1, 18.94], [-4.86, 4.86, 7.64], [0.0, 3.24, 7.44], [-3.24, 9.71, 9.83], [-4.86, 4.86, 9.8], [-4.86, 4.86, 12.1], [-3.24, 3.24, 12.1], [0.0, 0.0, 14.4], [-4.86, 4.86, 14.4], [-4.87, 4.85, 16.71], [3.23, 6.48, 16.69], [3.22, 6.47, 18.91], [-4.88, 4.82, 19.03], [1.62, 4.86, 7.64], [0.0, 6.48, 7.44], [-0.0, 3.24, 9.83], [1.62, 4.86, 9.8], [1.62, 4.86, 12.1], [-3.24, 6.48, 12.1], [0.0, 3.24, 14.4], [1.62, 4.86, 14.4], [1.62, 4.84, 16.71], [0.0, 3.24, 16.72], [-0.0, 3.24, 19.01], [1.66, 4.83, 19.03], [-1.62, 1.62, 7.64], [-3.23, 3.24, 7.44], [-0.0, 6.48, 9.83], [-1.62, 1.62, 9.8], [-1.62, 1.62, 12.1], [-0.0, 0.0, 12.1], [0.0, 6.48, 14.4], [-1.62, 1.62, 14.4], [-1.63, 1.63, 16.71], [0.01, 6.48, 16.69], [0.02, 6.49, 18.92], [-1.66, 1.65, 19.03], [-1.59, 8.11, 35.76], [-4.02, 7.31, 33.91], [-1.59, 8.12, 31.94], [-4.02, 7.31, 29.9], [-1.59, 8.11, 27.92], [-4.0, 7.27, 25.83], [-1.61, 8.11, 23.48], [2.02, 4.73, 21.5], [-3.21, 4.87, 35.76], [-5.64, 4.07, 33.91], [-3.21, 4.88, 31.94], [-5.64, 4.07, 29.9], [-3.21, 4.88, 27.92], [-5.67, 4.03, 25.84], [-3.23, 4.88, 23.96], [-4.99, 4.45, 21.5], [1.65, 6.49, 35.76], [-0.78, 5.69, 33.91], [1.65, 6.5, 31.94], [-0.78, 5.69, 29.9], [1.65, 6.5, 27.92], [-0.75, 5.72, 25.81], [1.67, 6.5, 23.97], [-1.49, 5.27, 21.5], [0.03, 3.25, 35.76], [-2.4, 2.45, 33.91], [0.03, 3.26, 31.94], [-2.4, 2.45, 29.9], [0.03, 3.26, 27.92], [-2.43, 2.48, 25.82], [0.01, 3.25, 23.72], [-2.04, 1.75, 21.5]], "relaxed_positions_A": [[-1.62, 4.86, 7.64], [-3.23, 6.48, 7.44], [-3.24, 3.24, 9.83], [-1.62, 4.86, 9.8], [-1.62, 4.86, 12.1], [0.0, 3.24, 12.1], [-3.24, 3.24, 14.4], [-1.62, 4.86, 14.4], [-1.61, 4.85, 16.71], [-3.24, 3.24, 16.7], [-3.25, 3.25, 18.94], [-1.61, 4.9, 19.02], [-1.62, 8.1, 7.64], [-6.47, 3.24, 7.44], [-3.24, 6.48, 9.83], [-1.62, 8.1, 9.8], [-1.62, 8.1, 12.1], [0.0, 6.48, 12.1], [-3.24, 6.48, 14.4], [-1.62, 8.1, 14.4], [-1.62, 8.1, 16.67], [-3.24, 6.47, 16.7], [-3.23, 6.46, 18.94], [-1.62, 8.1, 18.93], [-4.86, 4.86, 7.64], [0.0, 3.24, 7.44], [-3.24, 9.71, 9.83], [-4.86, 4.86, 9.8], [-4.86, 4.86, 12.1], [-3.24, 3.24, 12.1], [0.0, 0.0, 14.4], [-4.86, 4.86, 14.4], [-4.87, 4.86, 16.71], [3.23, 6.48, 16.7], [3.22, 6.47, 18.94], [-4.87, 4.81, 19.02], [1.62, 4.86, 7.64], [0.0, 6.48, 7.44], [-0.0, 3.24, 9.83], [1.62, 4.86, 9.8], [1.62, 4.86, 12.1], [-3.24, 6.48, 12.1], [0.0, 3.24, 14.4], [1.62, 4.86, 14.4], [1.62, 4.85, 16.71], [-0.0, 3.24, 16.73], [-0.0, 3.24, 19.01], [1.66, 4.84, 19.02], [-1.62, 1.62, 7.64], [-3.23, 3.24, 7.44], [-0.0, 6.48, 9.83], [-1.62, 1.62, 9.8], [-1.62, 1.62, 12.1], [0.0, 0.0, 12.1], [0.0, 6.48, 14.4], [-1.62, 1.62, 14.4], [-1.62, 1.63, 16.71], [0.01, 6.48, 16.7], [0.01, 6.48, 18.94], [-1.67, 1.63, 19.02], [-1.59, 8.11, 35.69], [-4.02, 7.31, 33.84], [-1.59, 8.12, 31.87], [-4.02, 7.31, 29.84], [-1.59, 8.12, 27.85], [-3.98, 7.26, 25.77], [-1.6, 8.11, 23.49], [1.97, 4.76, 21.49], [-3.21, 4.88, 35.69], [-5.64, 4.07, 33.84], [-3.21, 4.88, 31.87], [-5.64, 4.07, 29.84], [-3.21, 4.88, 27.85], [-5.68, 4.03, 25.78], [-3.23, 4.88, 23.95], [-4.96, 4.5, 21.49], [1.65, 6.5, 35.69], [-0.78, 5.69, 33.84], [1.65, 6.5, 31.87], [-0.78, 5.69, 29.84], [1.65, 6.5, 27.85], [-0.73, 5.73, 25.74], [1.68, 6.5, 23.95], [-1.52, 5.21, 21.48], [0.03, 3.26, 35.69], [-2.4, 2.45, 33.84], [0.03, 3.26, 31.87], [-2.4, 2.45, 29.84], [0.03, 3.26, 27.85], [-2.44, 2.5, 25.76], [0.02, 3.25, 23.71], [-1.98, 1.72, 21.48]], "largest_force_eV_per_A": 0.029}, "run_times": ["structure search with the learned potential PET-MAD and D3 (92 atoms): 122 s on 16 vCPUs (AMD EPYC).", "r²SCAN+rVV10 relaxation of a slab in our DFT code, 5 runs (32 to 92 atoms): 33 to 189 s each on 16 vCPUs (AMD EPYC, Intel Xeon).", "r²SCAN+rVV10 single point of a slab in our DFT code, 5 runs (32 to 92 atoms): 27 to 752 s each on 16 vCPUs (AMD EPYC, Intel Xeon)."]}